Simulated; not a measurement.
{"material": "Mo(110) on Sr-ended SrVO₃(001) (cubic perovskite structure)", "family": "metal films on metallic oxides", "design": {"metal": "Mo(110)", "substrate": "SrVO3(001):Sr"}, "interface": "Mo(110) on Sr-ended SrVO₃(001) (cubic perovskite structure)", "metal_structure": "bcc", "model": "A clean film on a clean face, at 0 K. It is strained to a common cell with at least six of its atoms to a layer, and never to a smaller one or a multiple of that, even where the two lattices match, so it usually meets the face at many different sites. The work of adhesion is the work to part them, or twice the metal's surface energy if that is less. The contact angle follows from it by the Young–Dupré equation.", "method": "r²SCAN+rVV10 with PAW at 450 eV, in the DFT code. The learned potential PET-MAD searched for the face's reconstruction and the film's placing, and DFT relaxed the lowest that it found, with the ceramic's lower half held and the film's outer layers rigid. There is no dipole correction. Each material's crystal and surface energy, and an insulator's band edges, were calculated once beforehand, and aren't among this design's timed runs.", "check_against_measurements": {"summary": "No measurement of wetting was found for these crystals, so the values are unchecked. On insulating oxides and halides, the same method's changes were 0.73 J/m² off, against 0.84 for predicting none.", "properties": {}}, "warnings": ["This face's ending names its highest atoms, or an ionic crystal's highest cation, which needn't make up its whole outer plane."], "caution": "Some of these results are doubtful; see the notes after them.", "work_of_adhesion_J_per_m2": 1.31, "work_to_part_J_per_m2": 1.31, "work_to_part_before_sides_relax_J_per_m2": 2.93, "work_to_part_by_PET_MAD_J_per_m2": 0.95, "given_back_as_sides_relax_J_per_m2": {"film": 0.55, "ceramic": 1.06}, "contact_angle_degrees": 128, "metal_surface_energy_J_per_m2": 3.37, "ceramic_surface_energy_mean_of_both_faces_J_per_m2": 1.51, "first_layer_above_highest_ceramic_atom_angstrom": 1.77, "first_layer_to_nearest_ceramic_atom": {"Mo–Sr": {"least_angstrom": 2.97, "mean_angstrom": 3.17, "film_atoms": 6, "film_atoms_near_the_least": 4, "near_means_within_angstrom": 0.35}, "Mo–O": {"least_angstrom": 2.02, "mean_angstrom": 2.58, "film_atoms": 6, "film_atoms_near_the_least": 4, "near_means_within_angstrom": 0.35}, "Mo–V": {"least_angstrom": 4.13, "mean_angstrom": 4.72, "film_atoms": 6, "film_atoms_near_the_least": 2, "near_means_within_angstrom": 0.35}}, "in_the_top_angstrom_of_a_cell_of_the_bare_face": "1 O and 1 Sr", "area_angstrom2": 43.7, "film_principal_strains": [0.0518, -0.0084], "angle_as_laid_between_film_shortest_in_plane_bond_and_face_shortest_repeat_degrees": 26.6, "k_mesh": [5, 3, 1], "crystals": ["SrVO₃ is indexed in Pm-3m, with a = 3.818 Å, as DFT relaxed it. It started from the Crystallography Open Database's entry 1512117, which PET-MAD relaxed first."], "structure_relaxed_by_PET_MAD": {"cell_angstrom": [[3.818, 3.818, 0.0], [-7.636, 3.818, 0.0], [0.0, 0.0, 29.721]], "elements": ["Sr", "Sr", "Sr", "O", "O", "O", "V", "V", "V", "O", "O", "O", "O", "O", "O", "Sr", "Sr", "Sr", "O", "O", "O", "V", "V", "V", "O", "O", "O", "O", "O", "O", "Sr", "Sr", "Sr", "O", "O", "O", "V", "V", "V", "O", "O", "O", "O", "O", "O", "Mo", "Mo", "Mo", "Mo", "Mo", "Mo", "Mo", "Mo", "Mo", "Mo", "Mo", "Mo", "Mo", "Mo", "Mo", "Mo", "Mo", "Mo", "Mo", "Mo", "Mo", "Mo", "Mo", "Mo"], "positions_angstrom": [[-3.752, 3.798, 14.922], [-3.881, 7.652, 14.92], [0.002, 3.819, 14.849], [-1.907, 1.905, 15.877], [-1.809, 5.785, 15.32], [-5.819, 5.668, 15.313], [-1.908, 1.909, 13.008], [-1.909, 5.752, 13.165], [-5.726, 5.701, 13.165], [0.033, 5.742, 13.201], [-3.816, 5.726, 13.248], [-0.03, 1.897, 13.2], [-1.895, 3.799, 13.221], [-5.727, 3.818, 13.204], [1.899, 3.838, 13.219], [-3.839, 3.843, 11.17], [0.019, -0.026, 11.166], [-0.002, 3.818, 11.148], [-1.909, 1.91, 11.226], [-1.911, 5.722, 11.276], [1.912, 1.913, 11.275], [-1.909, 1.909, 9.314], [-1.909, 5.727, 9.314], [1.909, 1.909, 9.314], [-3.818, 1.909, 9.314], [-3.818, 5.727, 9.314], [-0.0, 1.909, 9.314], [-1.909, 3.818, 9.314], [-5.727, 3.818, 9.314], [1.909, 3.818, 9.314], [-3.815, 3.817, 7.322], [-7.633, 3.817, 7.322], [0.003, 3.817, 7.322], [-1.907, 1.906, 7.396], [-1.907, 5.724, 7.396], [-5.725, 5.724, 7.396], [-1.907, 1.912, 5.61], [-1.907, 5.73, 5.61], [1.911, 1.912, 5.61], [-3.812, 1.912, 5.5], [-3.812, 5.73, 5.5], [0.006, 1.912, 5.5], [-1.897, 3.811, 5.5], [-5.715, 3.811, 5.5], [1.92, 3.811, 5.5], [-3.677, 4.152, 17.901], [-0.933, 2.767, 17.665], [-5.929, 5.546, 17.298], [-1.706, 5.917, 17.305], [0.938, 4.872, 17.67], [-3.949, 7.31, 17.9], [-3.816, 5.732, 19.832], [-1.28, 4.435, 19.754], [1.284, 3.214, 19.754], [-5.724, 3.824, 19.823], [-3.214, 2.505, 19.778], [-0.599, 1.324, 19.779], [-3.497, 4.139, 21.998], [-0.952, 2.867, 21.998], [-6.042, 5.412, 21.998], [-1.588, 6.048, 21.998], [0.957, 4.776, 21.998], [-4.133, 7.321, 21.998], [-3.815, 5.73, 24.221], [-1.27, 4.457, 24.221], [1.276, 3.185, 24.221], [-5.724, 3.821, 24.221], [-3.179, 2.548, 24.221], [-0.633, 1.276, 24.221]]}, "structure_relaxed_by_DFT": {"cell_angstrom": [[3.818, 3.818, 0.0], [-7.636, 3.818, 0.0], [0.0, 0.0, 29.721]], "elements": ["Sr", "Sr", "Sr", "O", "O", "O", "V", "V", "V", "O", "O", "O", "O", "O", "O", "Sr", "Sr", "Sr", "O", "O", "O", "V", "V", "V", "O", "O", "O", "O", "O", "O", "Sr", "Sr", "Sr", "O", "O", "O", "V", "V", "V", "O", "O", "O", "O", "O", "O", "Mo", "Mo", "Mo", "Mo", "Mo", "Mo", "Mo", "Mo", "Mo", "Mo", "Mo", "Mo", "Mo", "Mo", "Mo", "Mo", "Mo", "Mo", "Mo", "Mo", "Mo", "Mo", "Mo", "Mo"], "positions_angstrom": [[-3.762, 3.812, 14.891], [-3.873, 7.641, 14.891], [0.0, 3.818, 14.822], [-1.911, 1.906, 15.814], [-1.8, 5.803, 15.265], [-5.835, 5.653, 15.265], [-1.909, 1.909, 13.003], [-1.904, 5.75, 13.162], [-5.731, 5.703, 13.16], [0.033, 5.743, 13.177], [-3.818, 5.727, 13.22], [-0.032, 1.893, 13.178], [-1.895, 3.8, 13.196], [-5.726, 3.818, 13.165], [1.895, 3.836, 13.195], [-3.839, 3.846, 11.173], [0.022, -0.028, 11.173], [-0.0, 3.818, 11.151], [-1.909, 1.909, 11.223], [-1.909, 5.718, 11.257], [1.909, 1.918, 11.257], [-1.909, 1.909, 9.314], [-1.909, 5.727, 9.314], [1.909, 1.909, 9.314], [-3.818, 1.909, 9.314], [-3.818, 5.727, 9.314], [0.0, 1.909, 9.314], [-1.909, 3.818, 9.314], [-5.727, 3.818, 9.314], [1.909, 3.818, 9.314], [-3.815, 3.817, 7.322], [-7.633, 3.817, 7.322], [0.003, 3.817, 7.322], [-1.907, 1.906, 7.396], [-1.907, 5.724, 7.396], [-5.725, 5.724, 7.396], [-1.907, 1.912, 5.61], [-1.907, 5.73, 5.61], [1.911, 1.912, 5.61], [-3.812, 1.912, 5.5], [-3.812, 5.73, 5.5], [0.006, 1.912, 5.5], [-1.897, 3.811, 5.5], [-5.715, 3.811, 5.5], [1.92, 3.811, 5.5], [-3.615, 4.177, 17.837], [-0.933, 2.793, 17.632], [-5.953, 5.499, 17.279], [-1.679, 5.962, 17.28], [0.939, 4.854, 17.628], [-4.017, 7.288, 17.838], [-3.816, 5.731, 19.781], [-1.261, 4.445, 19.744], [1.265, 3.201, 19.744], [-5.725, 3.823, 19.808], [-3.219, 2.514, 19.738], [-0.596, 1.313, 19.738], [-3.498, 4.141, 21.942], [-0.952, 2.868, 21.942], [-6.043, 5.414, 21.942], [-1.589, 6.05, 21.942], [0.956, 4.777, 21.942], [-4.134, 7.322, 21.942], [-3.816, 5.732, 24.165], [-1.271, 4.459, 24.165], [1.275, 3.186, 24.165], [-5.725, 3.823, 24.165], [-3.18, 2.55, 24.165], [-0.634, 1.278, 24.165]]}, "notes_on_the_results": {"known_limit": "There is no Hubbard U, and no spin unless the metal is a magnet, so the oxide's metal ions at the cut face may be poorly described. ", "warnings": ["This interface has reacted: the film has pulled 1 O out of place, breaking each one's shortest bond to the ceramic. So these works are not those of an intact interface.", "The ceramic's top, from which the height is taken, is at its highest O, and 0.76 Å above the bare face's. Of the atoms in its outer 1 Å, 3 of 3 O have risen by 0.21 to 0.76 Å. The rest have kept their heights within 0.1 Å."]}, "run_times": ["search of a film's placings with PET-MAD (69 atoms): 49 s on 16 vCPUs (Intel Xeon).", "r²SCAN+rVV10 relaxation of a slab, 5 runs (24 to 69 atoms): 18 to 472 s each on 16 vCPUs (AMD EPYC)."]}